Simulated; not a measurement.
{"formula": "K3Na3CaI8", "space_group": "R-3m", "property": "Bader charges", "method": {"name": "r²SCAN+rVV10, with Bader's analysis of the density", "program": "our DFT code", "known_error": "In our tests on over 100 crystals, our DFT code's and VASP's mean charges of an element differed by 0.01 e in the median, and by about 0.3 e at most, in perchlorates, where our DFT code's match a calculation with all the electrons."}, "notes": ["A Bader charge is not an oxidation state: in a salt it's usually smaller, and in an alloy it also counts how the atoms share the space.", "Our own script averages the atoms' charges, and gives any maximum of the density on a bond between two like atoms of a non-metal or metalloid to those atoms.", "The values leave out spin–orbit coupling.", "The remaining notes are on the crystal's structure and ground state.", "The gap of a halide in r²SCAN+rVV10 is typically 25 to 35% too narrow, by our tests.", "With spin–orbit coupling a gap in r²SCAN+rVV10 is usually too narrow, so it needn't be nearer the real one than the gap without."], "structure": {"cell": {"a": 9.251, "c": 23.962}, "sites": [["K", "9d", 0.5, 0, 0.5], ["Na", "9e", 0.5, 0, 0], ["Ca", "3a", 0, 0, 0], ["I", "6c", 0, 0, 0.2584], ["I", "18h", 0.1635, 0.8365, 0.0735]], "relaxed_in": "r²SCAN+rVV10", "starting_structure": "a calculated one from the Alexandria database"}, "values": {"mean_charges_e": {"K": 0.82, "Na": 0.87, "Ca": 1.53, "I": -0.83}, "mean_basin_volumes_Å3": {"K": 22.5, "Na": 10.4, "Ca": 14.8, "I": 57.7}}, "ground_state": {"method": "r²SCAN+rVV10", "program": "our DFT code", "energy_above_hull_meV_per_atom": 13, "magnetic_order": "none"}, "notes_on_the_results": {"notes": ["The basins leave out 3% of the cell, where the density is under 0.001 electrons per bohr³."]}, "run_times": {"this_property": ["Our DFT code, r²SCAN+rVV10 single point with Bader charges (15 atoms, 4×4×4 k-mesh): 45 s on 4 vCPUs (Intel Xeon)."]}}